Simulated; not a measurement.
{"formula": "ScNiZn", "space_group": "Pnma", "property": "electric field gradients and quadrupole couplings", "method": {"name": "r²SCAN", "program": "our DFT code", "known_error": "In our tests on 74 crystals, 83 quadrupole couplings of various elements lay typically 10% from the measured ones, and within 25% four times in five, though small ones can be far off."}, "notes": ["The gradients are for atoms at rest. Vzz is the tensor's principal value of largest size. A coupling is the size of eQVzz/h, for the isotope's tabulated quadrupole moment Q (Stone, IAEA, INDC(NDS)-0833, 2021).", "The gradient at Ni is less sure than the known error says. In our repeats of gradients over 0.3 × 10²¹ V/m² that passed our other checks, our DFT code's and VASP's sizes differed by over a quarter at 17 of 48 sites of Ni and 12 of 44 of Ir, against 4% of all others."], "caution": "Some of these results are doubtful; see the notes after them.", "structure": {"cell": {"a": 6.297, "b": 3.809, "c": 7.643}, "sites": [["Sc", "4c", 0.0418, 0.25, 0.1805], ["Ni", "4c", 0.251, 0.25, 0.8682], ["Zn", "4c", 0.1384, 0.25, 0.5572]], "relaxed_in": "r²SCAN", "starting_structure": "a calculated one from the Open Quantum Materials Database"}, "values": {"sites": {"Sc": {"Vzz_1e21_V_per_m2": 1.66, "asymmetry": 0.01, "Vzz_axis": "towards a neighbouring Ni", "isotope": "45Sc", "quadrupole_coupling_size_MHz": 8.85, "highest_NQR_line_MHz": 1.9}, "Ni": {"Vzz_1e21_V_per_m2": 4.4, "asymmetry": 0.69, "isotope": "61Ni", "quadrupole_coupling_size_MHz": 17.2, "highest_NQR_line_MHz": 9.27}, "Zn": {"Vzz_1e21_V_per_m2": -3.99, "asymmetry": 0.07, "isotope": "67Zn", "quadrupole_coupling_size_MHz": 11.8, "highest_NQR_line_MHz": 3.52}}}, "ground_state": {"method": "r²SCAN", "program": "our DFT code", "energy_above_hull_meV_per_atom": 20, "magnetic_order": "none"}, "notes_on_the_results": {"notes": ["Among the atoms of Sc, Vzz lies along 2 different directions.", "At Ni and Zn, a coarser mesh of k-points may change the gradient by up to a quarter, or by 0.04 × 10²¹ V/m² where it is small.", "The remaining notes are on the crystal's structure and ground state.", "The crystal lies 20 meV per atom above another structure of this formula, one built by analogy with a form of ScPdZn, in space group Cmcm."]}, "run_times": {"this_property": ["Our DFT code, r²SCAN single point with electric field gradients (12 atoms, 1,008 k-points): 22 s on 16 vCPUs (AMD EPYC).", "Our DFT code, r²SCAN single point with electric field gradients (12 atoms, 480 k-points): 21 s on 4 vCPUs (AMD EPYC).", "Together these used 7.3 vCPU-minutes."]}}